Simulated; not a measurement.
{"formula": "Mg2NiRhSb2", "space_group": "Ibam", "property": "Bader charges", "method": {"name": "r²SCAN, with Bader's analysis of the density", "program": "our DFT code", "known_error": "In our tests on over 100 crystals, our DFT code's and VASP's mean charges of an element differed by 0.01 e in the median, and by about 0.3 e at most, in perchlorates, where our DFT code's match a calculation with all the electrons."}, "notes": ["A Bader charge is not an oxidation state: in a salt it's usually smaller, and in an alloy it also counts how the atoms share the space.", "Our own script averages the atoms' charges, and gives any maximum of the density on a bond between two like atoms of a non-metal or metalloid to those atoms.", "Electrons between the atoms, as in an electride, count as an atom's unless the density has a maximum there.", "The values leave out spin–orbit coupling."], "structure": {"cell": {"a": 6.086, "b": 12.412, "c": 6.004}, "sites": [["Mg", "8j", 0.2443, 0.3607, 0], ["Ni", "4a", 0, 0, 0.25], ["Rh", "4b", 0.5, 0, 0.25], ["Sb", "8j", 0.2349, 0.1272, 0]], "relaxed_in": "r²SCAN", "starting_structure": "a calculated one from the Alexandria database"}, "values": {"mean_charges_e": {"Mg": 1.59, "Ni": -0.5, "Rh": -1.1, "Sb": -0.79}, "mean_basin_volumes_Å3": {"Mg": 6.3, "Ni": 15.4, "Rh": 21.3, "Sb": 32.0}}, "ground_state": {"method": "r²SCAN", "program": "our DFT code", "energy_above_hull_meV_per_atom": 56, "magnetic_order": "none"}, "run_times": {"this_property": ["Our DFT code, r²SCAN single point with Bader charges (12 atoms, 432 k-points): 18 s on 16 vCPUs (Intel Xeon)."]}}